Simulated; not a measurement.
{"formula": "AcMg3Sb3", "space_group": "R-3", "property": "electric field gradients and quadrupole couplings", "method": {"name": "r²SCAN+rVV10", "program": "dft", "known_error": "In our tests on 74 crystals, 83 quadrupole couplings of various elements lay typically 10% from the measured ones, and within 25% four times in five, though small ones can be far off."}, "notes": ["The gradients are for atoms at rest. Vzz is the tensor's principal value of largest size. A coupling is the size of eQVzz/h, for the isotope's tabulated quadrupole moment Q (Stone, IAEA, INDC(NDS)-0833, 2021).", "Spin–orbit coupling is left out, which can move the gradients at and beside Sb. In our tests it moved some heavy elements' by next to nothing, and Bi's in Bi₂Se₃ by over half.", "We haven't compared a gradient at Ac with measurement, so the known error doesn't cover it.", "The remaining notes are on the crystal's structure and ground state.", "Without spin–orbit coupling, a narrow gap in r²SCAN+rVV10 of a compound of Sb, Te, Hg or Tl can be too wide as well as too narrow.", "With spin–orbit coupling a gap in r²SCAN+rVV10 is usually too narrow, so it needn't be nearer the real one than the gap without."], "caution": "Some of these results are doubtful; see the notes after them.", "values": {"sites": {"Ac": {"Vzz_1e21_V_per_m2": -2.15, "asymmetry": 0.0}, "Mg": {"Vzz_1e21_V_per_m2": 0.25, "asymmetry": 0.55, "isotope": "25Mg", "quadrupole_coupling_size_MHz": 1.22, "highest_NQR_line_MHz": 0.347}, "Sb": {"Vzz_1e21_V_per_m2": -4.01, "asymmetry": 0.97, "isotope": "121Sb", "quadrupole_coupling_size_MHz": 52.6, "highest_NQR_line_MHz": 14.0}}}, "structure": {"cell": {"a": 8.171, "c": 23.387}, "sites": [["Ac", "6c", 0, 0, 0.1662], ["Mg", "18f", 0.0039, 0.3274, 0.6235], ["Sb", "18f", 0.0025, 0.3399, 0.4144]], "relaxed_in": "r²SCAN+rVV10", "starting_structure": "a calculated one from the Alexandria database"}, "ground_state": {"method": "r²SCAN+rVV10", "program": "dft", "energy_above_hull_meV_per_atom": 0, "magnetic_order": "none"}, "notes_on_the_results": {"notes": ["By Löwdin's projections, Sb's p orbital along the axis of Vzz holds 1.52 electrons, and the two across it 1.51 each on average. These counts move charge from anions to cations, so they compare only between sites with like neighbours, and to about 0.03 electron. In our tests an imbalance of under 0.2 electron followed the gradient poorly.", "Where the asymmetry is near 1, Vzz's sign and axis say little."]}, "run_times": {"this_property": ["r²SCAN+rVV10 single point with electric field gradients (14 atoms, 98 k-points): 18 s on 16 vCPUs (Intel Xeon).", "r²SCAN+rVV10 single point (14 atoms, 98 k-points): 27 s on 16 vCPUs (Intel Xeon).", "Together these used 12 vCPU-minutes."]}}